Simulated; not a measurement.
{"formula": "Hf4ZrN6", "space_group": "Cmcm", "property": "orbital make-up of the electronic states", "method": {"name": "r²SCAN, with Löwdin's projections of the states", "program": "our DFT code", "known_error": "In our tests on 61 crystals, our DFT code and VASP agreed within 0.05 eV on a centre and 1 point on a share nine times in ten, but another choice of orbitals often changes a share by 10 to 60% of itself, and typically moves a centre by 0.1 eV, or by 0.3 for an early metal's d and 0.7 for a metal's p."}, "notes": ["Our DFT code projects the states on free atoms' orbitals, made orthogonal by Löwdin's method, and our own script averages over energy, so counts and shares are approximate.", "A shell's centre is the mean energy of the middle 80% of its filled states, over all its element's atoms, and its marks are the means around their 10% and 90% points. Its count includes its share of the bonds, so a formally empty shell has one too.", "What a shell has below the lowest energy that is counted, as in the 2s bands of N, O and F, is left out, so its count can be short.", "Energies are from the Fermi level, and states are counted down to −12 eV. A shell may have gaps between its marks, so its centre is a mean and needn't be a level. Weight in a distant band can pull a mark far out, and the centre too.", "Densities of states are of both spins, and are converged to about 5%, except beside narrow peaks and in dips. Those at the Fermi level are averaged over about 0.1 eV, so beside a steep edge they take in its tail.", "The rest of the states lies in shells that aren't named, such as most elements' outer s, or in no orbital, as between the atoms. Most metals' empty p shells aren't projected on, so their neighbours' counts and shares take in part of that weight.", "These states are calculated without spin–orbit coupling, which would split Hf 5d."], "values": {"filled_shells": {"Hf 5d": {"electrons_per_atom": 2.2, "centre_eV": -5.08, "lower_mark_eV": -7.2, "upper_mark_eV": -1.2}, "Zr 4d": {"electrons_per_atom": 2.1, "centre_eV": -4.84, "lower_mark_eV": -6.6, "upper_mark_eV": -1.7}, "N 2p": {"electrons_per_atom": 4.2, "centre_eV": -4.99, "lower_mark_eV": -6.9, "upper_mark_eV": -3.2}}, "states_at_the_fermi_level_per_eV_per_atom": 0.23, "mean_states_per_eV_per_atom_in_ranges_from_the_fermi_level": {"−1.5 to 0 eV": 0.11, "−0.3 to 0 eV": 0.25, "0 to 0.3 eV": 0.25, "0 to 1.5 eV": 0.29}, "shares_at_the_fermi_level_percent": {"Hf 5d": 64, "N 2p": 19, "Zr 4d": 13, "the rest": 4}, "states_at_the_fermi_level_per_eV_per_atom_of_its_element": {"Hf 5d": 0.41, "Zr 4d": 0.32, "N 2p": 0.082}}, "structure": {"cell": {"a": 3.119, "b": 10.516, "c": 15.991}, "sites": [["Hf", "8f", 0, 0.1032, 0.1384], ["Hf", "8f", 0, 0.366, 0.0463], ["Zr", "4c", 0, 0.8549, 0.25], ["N", "4a", 0, 0, 0], ["N", "4c", 0, 0.2056, 0.25], ["N", "8f", 0, 0.2707, 0.5851], ["N", "8f", 0, 0.4599, 0.1655]], "relaxed_in": "r²SCAN", "starting_structure": "a calculated one from the Alexandria database"}, "ground_state": {"method": "r²SCAN", "program": "our DFT code", "energy_above_hull_meV_per_atom": 24, "magnetic_order": "none"}, "notes_on_the_results": {"notes": ["Within 1.5 eV of the Fermi level the density of states, per eV and atom and averaged over about 0.1 eV, is highest (0.42) at the upper end of that range. Within 1.5 eV of the Fermi level it is lowest (0.031) at the lower end of that range."]}, "run_times": {"this_property": ["Our DFT code, r²SCAN single point with density of states (22 atoms, 432 k-points, 2,420-point k-mesh for the density of states): 1.7 min on 16 vCPUs (AMD EPYC)."]}}